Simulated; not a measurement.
{"formula": "GeSiS4", "space_group": "I-4", "property": "point defect", "of": {"defect": "S on Ge's site"}, "method": {"name": "HSE06 supercell at one k-point, with the atoms held where r²SCAN left them after a search in PBEsol, and corrected for its size", "program": "VASP 6.6.1, with our DFT code for the band gap and the permittivities, and pydefect 0.10.1 for the correction", "known_error": "This sort of defect wasn't checked systematically, but donors' levels deeper than 0.1 eV were 0.3 eV from measured ones on average, and anion vacancies' 0.5 eV."}, "notes": ["Charges from +2 to −2 were calculated, in a supercell of 48 atoms whose images lie 11.2 Å apart. There, at one mean-value k-point, away from Γ, VASP relaxed 16 defect structures with PBEsol, and then, with r²SCAN, the best at each charge that the defect held. A relaxation stops, often at its first step in the second functional, once it is predicted to gain under 4 meV more in the first or 8 meV in the second, and that gain is counted. One that runs out of steps may have up to 50 meV left. The size correction (after Kumagai and Oba) uses a static permittivity of 7.2 to 8.6 by axis.", "Only the nearest neighbours are listed, so longer bonds may be left out.", "The remaining notes are on the crystal's structure and ground state.", "The gap in r²SCAN is typically 20 to 30% too narrow, by our tests."], "caution": "Some of these results are doubtful; see the notes after them.", "values": {"host_band_gap_eV": 3.58, "stable_charges": [2, 1, 0, -1, -2], "transition_levels": [{"charges": "+2/+1", "above_valence_band_eV": 0.59, "below_conduction_band_eV": 2.99}, {"charges": "+1/0", "above_valence_band_eV": 1.29, "below_conduction_band_eV": 2.29}, {"charges": "0/-1", "above_valence_band_eV": 2.25, "below_conduction_band_eV": 1.33}, {"charges": "-1/-2", "above_valence_band_eV": 2.58, "below_conduction_band_eV": 1.0}]}, "structure": {"cell": {"a": 5.616, "c": 8.853}, "sites": [["Ge", "2a", 0, 0, 0], ["Si", "2c", 0, 0.5, 0.25], ["S", "8g", 0.223, 0.2591, 0.1288]], "relaxed_in": "r²SCAN", "starting_structure": "a calculated one from the Alexandria database"}, "ground_state": {"method": "r²SCAN", "program": "our DFT code", "energy_above_hull_meV_per_atom": 9, "magnetic_order": "none"}, "notes_on_the_results": {"notes": ["VASP then ran HSE06 on five of the defect's structures and on the perfect cell, with the atoms held. Those are the states that were stable in r²SCAN or might become so, and the hybrid hasn't tested any other charge. The valence-band top is the perfect cell's highest level, moved by r²SCAN's step from its k-point to the true top, and the gap of 3.6 eV is HSE06's by our DFT code.", "As the Fermi level rises through the gap, the defect's charge goes from +2 to +1, then 0, then −1, then −2. (+2/+1) lies 0.59 eV above the valence-band top and 2.99 eV below the conduction-band bottom. (+1/0) lies 1.29 eV above the valence-band top and 2.29 eV below the conduction-band bottom. (0/−1) lies 2.25 eV above the valence-band top and 1.33 eV below the conduction-band bottom. (−1/−2) lies 2.58 eV above the valence-band top and 1.00 eV below the conduction-band bottom.", "Counting from the valence-band top, the study from r²SCAN's energies, in the same gap, has (+2/+1) at 0.53 eV; (+1/0) at 1.21 eV; (0/−1) at 2.21 eV; (−1/−2) at 2.69 eV.", "At a charge of +2, it has 4 S at 2.08 Å, where Ge had 4 S at 2.23 Å. At a charge of +1, with one unpaired electron and 63% of the atoms' spin on one S, it has 3 S at 2.08 to 2.12 Å, where Ge had 4 S at 2.23 Å (of which 1 S is now 2.64 Å away). At a charge of 0, it has 3 S at 2.10 to 2.21 Å, where Ge had 4 S at 2.23 Å (of which 1 S is now 2.71 Å away), and lies 0.3 Å off the site. At a charge of −1, with one unpaired electron and 85% of the atoms' spin on two S, it has 2 S at 2.14 Å, where Ge had 4 S at 2.23 Å (of which 2 S are now 2.72 to 2.78 Å away), and lies 0.5 Å off the site. At a charge of −2, it has 2 S at 2.05 to 2.13 Å, where Ge had 4 S at 2.23 Å (of which 2 S are now 2.83 to 3.33 Å away), and lies 1.0 Å off the site.", "HSE06 often makes so wide a gap too narrow, by a few tenths of an eV or, in the widest, by over 2 eV, so levels may lie further from one edge or both than is given, and one just inside the true gap may be missed."]}, "run_times": {"this_property": ["Our DFT code, r²SCAN single point (6 atoms, 4×4×4 k-mesh): 13 s on 4 vCPUs (AMD EPYC 7571).", "Our DFT code, HSE06 single point with band energies (6 atoms, 4×4×4 k-mesh, bands at 2 k-points): 17 s on 16 vCPUs (AMD EPYC).", "Our DFT code, r²SCAN single point with band energies (6 atoms, 5×5×5 k-mesh, bands at 4 k-points): 7 s on 4 vCPUs (AMD EPYC).", "Our DFT code, r²SCAN DFPT Γ-point phonons, permittivity and Born charges with their ground state (6 atoms, 4×4×4 k-mesh, further k-points of its own for the field's response): 29 s on 4 vCPUs (Intel Xeon Platinum 8488C).", "pydefect, finite-size charge corrections, 19 runs: 2 s each on 4 vCPUs, summing to 38 s.", "Its runs, timed or not, include those on the perfect crystal, and the semilocal search for the defect's structures."]}}